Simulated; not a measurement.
{"material": "amorphous Zn₀.₆Sc₀.₄O₁.₂ on GaN", "family": "amorphous insulators on GaN and silicon carbide", "design": {"channel": "GaN", "host": "Zn", "guest": "Sc", "share": 0.4, "nitrogen": 0}, "what": "band alignment of amorphous Zn₀.₆Sc₀.₄O₁.₂ on GaN(0001)", "method": "The line-up is the mean of 10 stacks in r²SCAN, and the insulator's edges are the median of 6 vibrating cells in dielectric-dependent PBE0. All were quenched with the learned potential PET-MAD. The channel's edges are HSE06's, with spin–orbit coupling. The code is our DFT code, but for the channel's lattice and spin–orbit shift and the permittivity, which are VASP's. The interfaces are abrupt, with no interlayer. A stack has a gap if r²SCAN gives it over 0.3 eV at its one k-point. The others are averaged in, and the barriers are unsound if they are the majority. The optical permittivity is from r²SCAN in VASP.", "check_against_measurements": {"summary": "Barriers for holes were compared with 18 photoemission values from three groups, mostly of simple oxides on GaN. A change of insulator within one group's values was 0.63 eV off, against 1.03 eV for predicting no change, but among the metal oxides alone it was hardly better than predicting no change. Barriers for electrons failed the same check (1.6 eV off, no better than no change), and oxynitrides, the interface's own dipole and the other properties are unchecked.", "properties": {"barrier for holes": {"bar": "missed, with an error in a change of 0.63 eV, where 0.5 was allowed and predicting no change gives 1.03", "least_change_taken_as_resolved": "0.65 eV"}}, "failed": {"barrier for electrons": "an error in a change of 1.63 eV, against a bar of 0.50 and 1.60 for predicting no change"}}, "known_limit": "Against 12 measured cases on GaN and SiC, ten of this method's conduction edges were within about 0.8 eV, as often high as low. MgO's was about 3 eV too low, and that of an oxide of Al and Ti 1.5 eV too high. So a change in the barrier for electrons between insulators was no better than predicting none.", "caveats": ["By our own rule, a cell is partly crystallised if its cations' strongest Bragg peak is over half a perfect crystal's. Glassy ones have 0.15 to 0.4 of it, and some lie between.", "The hybrid's gaps of these glasses can miss those of real films by about 2 eV either way. Silica's is 9.9 eV against a measured 8.9 (Afanas'ev and Stesmans, 2000), and MgO's barriers on GaN are 2.3 eV for holes and 0.1 for electrons, against a measured 1.2 and 2.8 (Supardan and colleagues, 2019)."], "against_photoemission": "This very pair wasn't compared. In the check's ZnO on GaN, the barrier for holes is 0.71 eV below one group's measured value. This design may miss by another amount.", "percent_of_stacks_with_a_gap": 100.0, "channel_gap_ev": 3.154, "values": {"electron_barrier_ev": 0.457, "hole_barrier_ev": 0.769, "insulator_gap_ev": 4.38, "density_g_cm3": 4.674, "optical_permittivity": 4.078}, "standard_errors_of_sampling": {"electron_barrier_ev": 0.104, "hole_barrier_ev": 0.08, "insulator_gap_ev": 0.106, "density_g_cm3": 0.031, "optical_permittivity": 0.033}, "partly_crystallised_but_counted_with_the_rest": {"stacks": "0 of 10", "cells_of_the_glass": "0 of 6"}, "definitions": "The barrier for holes is the channel's valence edge less the insulator's, and that for electrons is the insulator's conduction edge less the channel's. By our own rule, the glass's valence edge passes over one filled level for every 20 anions, which in oxides usually puts it 0.2 to 0.7 eV under the highest, and with nitrogen can put it further. Its conduction edge passes over up to as many empty levels that are spread over fewer than ten atoms.", "run_times": ["r²SCAN and HSE06 on the channel's crystal in our DFT code (4 atoms): 11 s on 16 vCPUs (Intel Xeon).", "melt, quench and vibrations of the glass with PET-MAD, 6 runs (121 atoms): 1,532 to 2,779 s each on 4 vCPUs (AMD EPYC, Intel Xeon).", "r²SCAN relaxation of the glass in our DFT code, 6 runs (121 atoms): 198 to 556 s each on 16 vCPUs (AMD EPYC, Intel Xeon).", "levels of the glass in our DFT code, once with HSE06 and twice with dielectric-dependent PBE0, 6 runs (121 atoms): 420 to 1,261 s each on 16 vCPUs (AMD EPYC, Intel Xeon).", "melt and quench of the insulator on the channel with PET-MAD, 10 runs (309 atoms): 1,055 to 1,613 s each on 16 vCPUs (AMD EPYC, Intel Xeon).", "r²SCAN relaxation of the stack in our DFT code, 10 runs (399 atoms): 296 to 3,161 s each on 16 vCPUs (AMD EPYC, Intel Xeon)."]}